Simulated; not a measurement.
{"formula": "Cs3LaBi2Se6", "space_group": "C2/m", "property": "Bader charges", "method": {"name": "r²SCAN+rVV10, with Bader's analysis of the density", "program": "our DFT code", "known_error": "In our tests on over 100 crystals, our DFT code's and VASP's mean charges of an element differed by 0.01 e in the median, and by about 0.3 e at most, in perchlorates, where our DFT code's match a calculation with all the electrons."}, "notes": ["A Bader charge is not an oxidation state: in a salt it's usually smaller, and in an alloy it also counts how the atoms share the space.", "Our own script averages the atoms' charges, and gives any maximum of the density on a bond between two like atoms of a non-metal or metalloid to those atoms.", "The values leave out spin–orbit coupling.", "The remaining notes are on the crystal's structure and ground state.", "Without spin–orbit coupling, the gap in r²SCAN+rVV10 of a compound of Pb, Bi or Po can be far wider than the real one, as it is in PbTe and Bi₂Te₃.", "With spin–orbit coupling a gap in r²SCAN+rVV10 is usually too narrow, so it needn't be nearer the real one than the gap without."], "values": {"mean_charges_e": {"Cs": 0.77, "La": 1.86, "Bi": 1.19, "Se": -1.09}, "mean_basin_volumes_Å3": {"Cs": 38.2, "La": 22.6, "Bi": 24.4, "Se": 37.6}}, "structure": {"cell": {"a": 7.548, "b": 13.078, "c": 8.703, "beta": 106.82}, "sites": [["Cs", "2a", 0, 0, 0], ["Cs", "4g", 0, 0.3338, 0], ["La", "2d", 0, 0.5, 0.5], ["Bi", "4h", 0, 0.1666, 0.5], ["Se", "4i", 0.2255, 0, 0.6937], ["Se", "8j", 0.234, 0.3305, 0.694]], "relaxed_in": "r²SCAN+rVV10", "starting_structure": "a calculated one from the Alexandria database"}, "ground_state": {"method": "r²SCAN+rVV10", "program": "our DFT code", "energy_above_hull_meV_per_atom": 0, "magnetic_order": "none"}, "run_times": {"this_property": ["Our DFT code, r²SCAN+rVV10 single point with Bader charges (12 atoms, 100 k-points): 14 s on 16 vCPUs (AMD EPYC)."]}}